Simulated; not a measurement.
{"formula": "Ge2SiSe4", "space_group": "P2_1/c", "property": "refractive index and optical absorption", "method": {"name": "r²SCAN+rVV10 by independent particles, moved to HSE06's gap, without excitons, local fields, phonons or spin–orbit coupling", "program": "dft", "known_error": "In our tests on 54 crystals with direct gaps over 1.2 eV, it missed the refractive index measured below the gap by 3% on average, while Abbe numbers were about a quarter too high, and absorption near the edge was often only half the measured."}, "notes": ["The onsets share the error of HSE06's gap. In our tests on 150 semiconductors to which it gave 1 to 4 eV, HSE06 missed the measured gap by 0.3 eV on average, and was up to about 1 eV too narrow in ionic ones.", "The remaining notes are on the crystal's structure and ground state.", "The gap in r²SCAN+rVV10 is typically 20 to 30% too narrow, by our tests."], "caution": "Some of these results are doubtful; see the notes after them.", "structure": {"cell": {"a": 7.988, "b": 7.311, "c": 12.986, "beta": 107.87}, "sites": [["Ge", "4e", 0.0508, 0.093, 0.352], ["Ge", "4e", 0.4347, 0.6051, 0.1228], ["Si", "4e", 0.3034, 0.7507, 0.8537], ["Se", "4e", 0.1194, 0.7099, 0.9573], ["Se", "4e", 0.237, 0.5181, 0.7322], ["Se", "4e", 0.2553, 0.4756, 0.2669], ["Se", "4e", 0.4093, 0.2198, 0.5456]], "relaxed_in": "r²SCAN+rVV10", "starting_structure": "a guess, made by putting other elements into another crystal's structure, and relaxing or resizing it with learned potentials"}, "values": {"refractive_index_at_long_wavelengths": 2.95, "electronic_permittivity": 8.73, "refractive_index_at_589_nm": 3.38, "refractive_index_at_589_nm_by_polarisation": {"along b": 3.14, "at 7° from c": 3.42, "nearly perpendicular to the bc plane": 3.57}, "birefringence_at_long_wavelengths": 0.287, "birefringence_at_589_nm": 0.43, "abbe_number": null, "onset_of_direct_absorption_at_1_per_μm_eV": 2.28, "onset_above_band_gap_eV": 0.23, "onset_of_direct_absorption_at_10_per_μm_eV": 2.59, "direct_absorption_at_589_nm_per_μm": 0.086, "efficiency_of_an_ideal_solar_cell_0.5_μm_thick_by_direct_absorption_percent": 15.4}, "ground_state": {"method": "r²SCAN+rVV10", "program": "dft", "energy_above_hull_meV_per_atom": 36, "magnetic_order": "none"}, "notes_on_the_results": {"notes": ["Every transition is moved up by 0.36 eV, which makes the least direct gap 2.05 eV, as in HSE06. That is also its band gap.", "The transition across r²SCAN+rVV10's least direct gap, at Γ, is weak: its Kane energy 2|p|²/m is 0.12 eV, as a mean over polarisations. The first transition at that point whose mean Kane energy is 1 eV or more lies 0.18 eV higher.", "Some polarisation reaches 1 per μm at 2.23 eV, and at 2.42 eV all of them do, a spread of 0.19 eV. The first polarisation lies perpendicular to the ab plane and the last along a, 89° apart.", "Up to 9 eV, the mean ε₂, smoothed, has a peak of 15 at 4.6 eV.", "Light of 589 nm lies above the direct gap, so the index there is the real part of a complex one, which we haven't tested and which can change fast with the wavelength. The mean index rises by 0.6060 from 656 to 486 nm, for an Abbe number of 3.9, which doesn't count, since the crystal absorbs at or near those wavelengths.", "Sunlight (AM1.5G) offers 13.5 mA/cm² above the band gap of 2.05 eV, of which a film 500 nm thick on a mirror, with no reflection at its front, absorbs 9.6. With only the radiative loss of a perfect absorber with that gap, a film's efficiency would be 15.4%."]}, "run_times": {"this_property": ["HSE06 single point with band energies (28 atoms, 12 k-points, bands at 8 k-points): 87 s on 32 vCPUs (AMD EPYC).", "r²SCAN+rVV10 single point with independent-particle optics, 2 runs (28 atoms, 24 k-points): 36 s (1 k-point for the optics, 49 empty bands) and 20 min (130 empty bands) on 16 vCPUs (AMD EPYC).", "Together these used 6.3 vCPU-hours."]}}